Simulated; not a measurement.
{"formula": "Rb2PuI4Cl2", "space_group": "P-1", "property": "effective masses", "method": {"name": "r²SCAN+rVV10 without spin–orbit coupling or phonons, as the bare bands' conductivity masses, averaged over each edge's carriers at 300 K", "program": "The DFT code and BoltzTraP2 26.3.1", "known_error": "We have no test on magnets or on bands as narrow as its electrons', whose masses depend strongly on the functional, and whose real carriers often hop as small polarons."}, "notes": ["A carrier's mass is the harmonic mean over directions.", "The distance to the next band is the least at one k-point, among the states within 0.1 eV of the edge.", "The moments are held in their order, which a real crystal may have lost at 300 K. Another order, even of nearly the same energy, can halve or double a heavy mass.", "Values are capped at 50 mₑ. A heavier mass is only rough, and the interpolation's noise can make it far too light.", "In reality an actinide's 5f bands are much changed by spin–orbit coupling and by correlation, which are left out, so the figures for any edge that is made of them are only a rough guide.", "The remaining notes are on the crystal's structure and ground state.", "A partly filled 5f shell has several states in r²SCAN, and a calculation can end in one that is up to 0.1 eV per atom above the lowest, with another gap and another ranking of the magnetic orders. An order of the 5f electrons can distort a crystal far more here than it really does: in our tests it strained a cubic one by 3.5%.", "r²SCAN puts the filled 5f levels of plutonium too high and the empty ones too low, so the real gap may be much wider than r²SCAN's, as it was by 1.5 to 2 eV in our tests of three dioxides.", "r²SCAN+rVV10 can choose the wrong magnetic order, or give one to a crystal that really has none."], "caution": "Some of these results are doubtful; see the notes after them.", "structure": {"cell": {"a": 6.668, "b": 7.651, "c": 7.706, "alpha": 64.21, "beta": 81.28, "gamma": 84.57}, "sites": [["Rb", "2i", 0.3031, 0.3086, 0.3695], ["Pu", "1a", 0, 0, 0], ["I", "2i", 0.2139, 0.8147, 0.3564], ["I", "2i", 0.2248, 0.3635, 0.8762], ["Cl", "2i", 0.2931, 0.8886, 0.807]], "relaxed_in": "r²SCAN+rVV10", "starting_structure": "a calculated one from the Alexandria database"}, "values": {"electron_mass_mₑ": 27, "electron_masses_by_direction_mₑ": {"along a": 9.2, "at 9° from c": "over 50", "normal to the ac plane": "over 50"}, "electron_density_of_states_mass_mₑ": 12, "effective_density_of_conduction_states_at_300_K_per_cm3": 1.1e+21, "distance_to_the_next_conduction_band_of_its_spin_eV": 0.16, "hole_mass_mₑ": 2.4, "hole_masses_by_direction_mₑ": {"at 16° from [10−1]": 1.3, "at 20° from [1−11]": 3.2, "at 14° from [110]": 6.2}, "hole_density_of_states_mass_mₑ": 2.8, "effective_density_of_valence_states_at_300_K_per_cm3": 1.1e+20, "distance_to_the_next_valence_band_of_its_spin_eV": 0.05}, "ground_state": {"method": "r²SCAN+rVV10", "program": "dft", "energy_above_hull_meV_per_atom": 45, "magnetic_order": "antiferromagnetic"}, "notes_on_the_results": {"notes": ["Electrons: 9.15 mₑ along a, 880 at 9° from c and 13000 normal to the ac plane, with a harmonic mean of 27.2. Their density-of-states mass, with all bands and valleys, is 12.3 mₑ. At the edge's own wavevector, the next band of its spin lies 0.26 eV higher. Among the states within 0.1 eV of the edge, that vertical distance falls to about 0.16 eV.", "The gap of these bands, 0.66 eV, is well under HSE06's, 1.49, so their edges may be other states than the real ones, or have other shapes.", "The magnetic cell is twice as large as the crystal's primitive cell. That folds the bands, so the next band can be the same one, brought from another wavevector.", "The remaining notes are on the crystal's structure and ground state.", "The crystal's relaxation began in space group C2/m with 9 atoms in the primitive cell, and didn't keep that symmetry.", "The ground state's moments on plutonium are the spins alone, without the orbital moments that spin–orbit coupling brings. The real moments on plutonium, and their order, may be quite different, or they may vanish."]}, "run_times": {"this_property": ["r²SCAN+rVV10 single point with band energies, 5 runs (18 atoms, 72 k-points, spin-polarised): from 12 min (bands at 320 k-points) to 16 min (bands at 148 k-points) on 32 vCPUs (Intel Xeon), summing to 72 min.", "BoltzTraP2, band interpolation and Boltzmann transport (18 atoms, 18 bands, 447 irreducible k-points): 11 s on 4 vCPUs (AMD EPYC).", "Together these used 39 vCPU-hours."]}}